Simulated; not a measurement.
{"formula": "ZrCrFe", "space_group": "C2/m", "property": "Bader charges", "method": {"name": "r²SCAN, with Bader's analysis of the density", "program": "our DFT code", "known_error": "In our tests on over 100 crystals, our DFT code's and VASP's mean charges of an element differed by 0.01 e in the median, and by about 0.3 e at most, in perchlorates, where our DFT code's match a calculation with all the electrons."}, "notes": ["A Bader charge is not an oxidation state: in a salt it's usually smaller, and in an alloy it also counts how the atoms share the space.", "Our own script averages the atoms' charges, and gives any maximum of the density on a bond between two like atoms of a non-metal or metalloid to those atoms.", "Electrons between the atoms, as in an electride, count as an atom's unless the density has a maximum there.", "The remaining notes are on the crystal's structure and ground state.", "r²SCAN puts the magnetic metals Cr, Fe and Co too low in energy beside many of their compounds, so one that has been made can seem unstable, most of all where that element is among its competing phases.", "r²SCAN can give a metal moments that are too large, or that the real one lacks, and can choose the wrong order."], "structure": {"cell": {"a": 8.623, "b": 5.094, "c": 5.041, "beta": 122.32}, "sites": [["Zr", "4i", 0.3761, 0, 0.6273], ["Cr", "2a", 0, 0, 0], ["Cr", "2c", 0, 0, 0.5], ["Fe", "4e", 0.25, 0.25, 0]], "relaxed_in": "r²SCAN", "starting_structure": "a calculated one from the Alexandria database"}, "values": {"mean_charges_e": {"Zr": 1.24, "Cr": -0.32, "Fe": -0.93}, "mean_basin_volumes_Å3": {"Zr": 15.1, "Cr": 15.1, "Fe": 16.6}}, "ground_state": {"method": "r²SCAN", "program": "our DFT code", "energy_above_hull_meV_per_atom": 107, "magnetic_order": "ferrimagnetic"}, "notes_on_the_results": {"notes": ["The remaining notes are on the crystal's structure and ground state.", "The crystal's relaxation began in space group Imma with 6 atoms in the primitive cell, and didn't keep that symmetry."]}, "run_times": {"this_property": ["Our DFT code, r²SCAN single point with Bader charges (6 atoms, 10×10×10 k-mesh, spin-polarised): 57 s on 16 vCPUs (Intel Xeon)."]}}